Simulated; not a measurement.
{"formula": "V5Mo2Rh", "space_group": "I4/mmm", "property": "electric field gradients and quadrupole couplings", "method": {"name": "r²SCAN", "program": "dft", "known_error": "In our tests on 74 crystals, 83 quadrupole couplings of various elements lay typically 10% from the measured ones, and within 25% four times in five, though small ones can be far off."}, "notes": ["The gradients are for atoms at rest. Vzz is the tensor's principal value of largest size. A coupling is the size of eQVzz/h, for the isotope's tabulated quadrupole moment Q (Stone, IAEA, INDC(NDS)-0833, 2021). A site's number counts its element's sites in the structure's order."], "caution": "Some of these results are doubtful; see the notes after them.", "structure": {"cell": {"a": 6.035, "c": 6.048}, "sites": [["V", "2a", 0, 0, 0], ["V", "8f", 0.25, 0.25, 0.25], ["Mo", "4c", 0, 0.5, 0], ["Rh", "2b", 0, 0, 0.5]], "relaxed_in": "r²SCAN", "starting_structure": "a calculated one from the Alexandria database"}, "values": {"sites": {"V1": {"Vzz_1e21_V_per_m2": 3.82, "asymmetry": 0.0, "Vzz_axis": "along c", "isotope": "51V", "quadrupole_coupling_size_MHz": 4.8, "highest_NQR_line_MHz": 1.03}, "V2": {"Vzz_1e21_V_per_m2": 1.33, "asymmetry": 0.5, "Vzz_axis": "towards a neighbouring Rh", "isotope": "51V", "quadrupole_coupling_size_MHz": 1.67, "highest_NQR_line_MHz": 0.349}, "Mo": {"Vzz_1e21_V_per_m2": 8.92, "asymmetry": 0.05, "isotope": "95Mo", "quadrupole_coupling_size_MHz": 4.74, "highest_NQR_line_MHz": 1.42}, "Rh": {"Vzz_1e21_V_per_m2": null}}}, "ground_state": {"method": "r²SCAN", "program": "dft", "energy_above_hull_meV_per_atom": 10, "magnetic_order": "none"}, "notes_on_the_results": {"notes": ["In 10²¹ V/m², Vzz comes out as +0.14 (asymmetry 0.00) at Rh. That isn't given as a value, since it changes much with the k-points.", "By Löwdin's projections, V1's d orbitals hold 3.99 electrons, and dxy + dx²−y² − (dxz + dyz)/2 − dz² is +0.02, with z along the axis of Vzz; V2's d orbitals hold 3.91 electrons, and dxy + dx²−y² − (dxz + dyz)/2 − dz² is +0.24, with z along the axis of Vzz. These counts move charge from anions to cations, so they compare only between sites with like neighbours, and to about 0.03 electron. A positive imbalance makes Vzz more positive, but uneven p orbitals, which aren't counted, often outweigh it.", "At Mo, a coarser mesh of k-points may change the gradient by up to a quarter, or by 0.04 × 10²¹ V/m² where it is small."]}, "run_times": {"this_property": ["r²SCAN single point with electric field gradients (8 atoms, 16×16×16 k-mesh): 14 s on 16 vCPUs (AMD EPYC).", "r²SCAN single point with electric field gradients (8 atoms, 12×12×12 k-mesh): 21 s on 4 vCPUs (AMD EPYC).", "r²SCAN single point (8 atoms, 768 k-points): 17 s on 4 vCPUs (AMD EPYC).", "Together these used 6.3 vCPU-minutes."]}}